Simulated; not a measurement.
{"formula": "C3H3CsN2O3S", "space_group": "P2_1/c", "property": "Bader charges", "method": {"name": "r²SCAN+rVV10, with Bader's analysis of the density", "program": "our DFT code", "known_error": "In our tests on over 100 crystals, our DFT code's and VASP's mean charges of an element differed by 0.01 e in the median, and by about 0.3 e at most, in perchlorates, where our DFT code's match a calculation with all the electrons."}, "notes": ["Sites are numbered by element in the order of the structure's list, and are given only where an element's atoms differ by 0.05 e or more.", "A Bader charge is not an oxidation state: in a salt it's usually smaller, and in an alloy it also counts how the atoms share the space.", "Our own script averages the atoms' charges, and gives any maximum of the density on a bond between two like atoms of a non-metal or metalloid to those atoms.", "The remaining notes are on the crystal's structure and ground state.", "The gap in r²SCAN+rVV10 is typically 20 to 30% too narrow, by our tests."], "values": {"mean_charges_e": {"Cs": 0.92, "C": 0.26, "O": -1.43, "N": -0.81, "H": 0.26, "S": 3.45}, "charges_of_unlike_sites_e": {"C1": -0.2, "C2": 0.46, "C3": 0.52, "N1": -0.74, "N2": -0.89, "H1": 0.53, "H2": 0.14, "H3": 0.09}, "mean_basin_volumes_Å3": {"Cs": 35.6, "C": 10.4, "O": 18.0, "N": 14.2, "H": 4.4, "S": 5.1}}, "structure": {"cell": {"a": 8.794, "b": 7.986, "c": 9.612, "beta": 91.48}, "sites": [["Cs", "4e", 0.0913, 0.1723, 0.1931], ["C", "4e", 0.4035, 0.7412, 0.5744], ["C", "4e", 0.445, 0.6133, 0.665], ["C", "4e", 0.4602, 0.2118, 0.4887], ["O", "4e", 0.1158, 0.6832, 0.5718], ["O", "4e", 0.2024, 0.5453, 0.1549], ["O", "4e", 0.2121, 0.6111, 0.9081], ["N", "4e", 0.3438, 0.1963, 0.9412], ["N", "4e", 0.4052, 0.0903, 0.849], ["H", "4e", 0.3354, 0.0122, 0.7918], ["H", "4e", 0.3798, 0.5446, 0.7393], ["H", "4e", 0.4417, 0.1165, 0.5657], ["S", "4e", 0.22, 0.6774, 0.0492]], "relaxed_in": "r²SCAN+rVV10", "starting_structure": "a measured one from the Crystallography Open Database"}, "ground_state": {"method": "r²SCAN+rVV10", "program": "our DFT code", "energy_above_hull_meV_per_atom": 215, "magnetic_order": "none"}, "run_times": {"this_property": ["Our DFT code, r²SCAN+rVV10 single point with Bader charges (52 atoms, 75 k-points): 42 s on 16 vCPUs (AMD EPYC)."]}}